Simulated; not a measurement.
{"formula": "Ba3Mn2PtO9", "space_group": "R-3m", "property": "surface energy and band edges", "of": {"face": "(1 0 -1 1)", "termination": "half a plane of BaO, with Ba at 1.07 Å beneath it as cut"}, "method": {"name": "r²SCAN+U (U = 1.7 eV on Mn) on a slab, with HSE06 for the band edges that are marked so", "program": "dft", "known_error": "Magnets with a gap are untested, and on ten faces of other crystals ionisation energies were on average 0.8 eV too low in r²SCAN and 0.4 eV off in HSE06, and up to 1.7 and 1.1 too low. No slab in those tests had a U."}, "notes": ["The slab was started in the crystal's magnetic order, and no other was tried at the face.", "The band edges are the crystal's own, and leave out the face's states in the gap.", "The moments are sizes, for each element's outermost atoms, however deep those lie. Each is within a sphere whose radius is about 0.4 of its atom's shortest bond, so a change in that bond at the face changes the value by that alone.", "The cut leaves half of one plane on each side, and a face that ends in a whole plane can have very different values.", "The cut breaks 28.4 Ba–O (2.83 to 3.17 Å) and 2.4 Mn–O (1.92 Å) bonds per nm², for the two new faces together.", "With a U, the d or f electrons at a face may have several states, and no other was sought.", "The slab is bare and stoichiometric. A learned potential (PET-OMat) chose its cut and starting positions, from which r²SCAN+U relaxed it, with its middle held. A reconstruction may have been missed.", "The remaining notes are on the crystal's structure and ground state.", "In our tests on oxides, the gap in r²SCAN with a U missed measured ones by 0.5 eV on average, and was about as often too wide as too narrow.", "With spin–orbit coupling a gap in r²SCAN+U is usually too narrow, so it needn't be nearer the real one than the gap without.", "r²SCAN+U can choose the wrong magnetic order, or give one to a crystal that really has none."], "values": {"surface_energy_J_per_m2": 0.84, "ionisation_energy_eV": 4.14, "electron_affinity_eV": 2.27, "ionisation_energy_hse06_eV": 4.98, "electron_affinity_hse06_eV": 1.85, "gap_at_face_eV": 1.05, "filled_surface_states_above_valence_top_eV": 0.18, "empty_surface_states_below_conduction_bottom_eV": 0.65, "tensile_surface_stress_averaged_over_directions_N_per_m": 0.7, "outer_atoms_move_out_from_slab_middle_A": {"O": -0.23, "Ba": -0.24}, "moment_within_spheres_of_topmost_atoms_μB": {"Mn": 2.51}, "their_moment_within_spheres_in_the_crystal_μB": {"Mn": 2.6}}, "structure": {"cell": {"a": 5.663, "c": 21.804}, "sites": [["Ba", "3a", 0, 0, 0], ["Ba", "6c", 0, 0, 0.2228], ["Mn", "6c", 0, 0, 0.3793], ["Pt", "3b", 0, 0, 0.5], ["O", "9e", 0.5, 0, 0], ["O", "18h", 0.1495, 0.8505, 0.5633]], "relaxed_in": "r²SCAN+U (U = 1.7 eV on Mn)", "starting_structure": "a guess, made by putting other elements into another crystal's structure, and relaxing or resizing it with learned potentials", "slab": {"atoms": 150, "thickness_A": 23.9, "surface_cell": {"a": 5.66, "b": 14.9, "gamma": 90.0}}}, "ground_state": {"method": "r²SCAN+U", "program": "dft", "energy_above_hull_meV_per_atom": 7, "magnetic_order": "antiferromagnetic"}, "notes_on_the_results": {"notes": ["The values leave out spin–orbit coupling, which takes the crystal's gap from 1.88 to 1.76 eV, and can move both band edges.", "Another cut of this face gives 0.83 J/m², as the mean of its two sides."]}, "run_times": {"this_property": ["The learned potential PET-OMat, first guess at the structure, which DFT may not use (15 atoms): 13 s on 4 vCPUs (AMD EPYC).", "The learned potential PET-OMat, screening and relaxations of candidate slabs, 4 runs: from 1.7 min (at most 200 atoms, 1 face) to 5.6 min (at most 96 atoms, 12 faces) on 16 vCPUs (AMD EPYC), summing to 11 min.", "r²SCAN+U single point, 14 runs (spin-polarised): from 32 s (30 atoms, 48 k-points) to 8.3 min (150 atoms, 8 k-points, cell with vacuum) on 16 vCPUs, summing to 27 min.", "r²SCAN+U single point, 3 runs (15 atoms, spin-polarised): from 37 s (72 k-points) to 1.7 min (96 k-points) on 4 vCPUs, summing to 3.0 min.", "r²SCAN+U relaxation in a fixed cell, 8 runs (spin-polarised, cell with vacuum): from 41 s (45 atoms, 9 k-points, 7 steps) to 5.5 min (150 atoms, 6 k-points, 6 steps) on 16 vCPUs, summing to 22 min.", "r²SCAN+U single point with band energies, 4 runs (spin-polarised, cell with vacuum): from 3.3 min (75 atoms, 16 k-points, bands at 26 k-points) to 11 min (150 atoms, 8 k-points, bands at 18 k-points) on 16 vCPUs, summing to 29 min.", "r²SCAN+U single point with band energies (15 atoms, 49 k-points, bands at 1 k-point, spin-polarised): 29 s on 4 vCPUs (Intel Xeon).", "HSE06 single point with band energies (15 atoms, 49 k-points, bands at 4 k-points, spin-polarised): 57 s on 16 vCPUs (AMD EPYC).", "HSE06 single point, 4 runs (spin-polarised, cell with vacuum): from 4.2 min (45 atoms, 6 k-points) to 13 min (90 atoms, 3 k-points) on 16 vCPUs (Intel Xeon), summing to 27 min.", "Together these used 32 vCPU-hours.", "These runs were for 4 cuts of its faces together."]}}